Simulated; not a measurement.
{"formula": "Ga2O3", "space_group": "C2/m", "property": "point defect", "of": {"defect": "interstitial C"}, "method": {"name": "HSE06 supercell at one k-point, with the atoms relaxed from where r²SCAN left them after a search in PBEsol, and corrected for its size, with r²SCAN's changes of energy in a larger supercell of 160 atoms", "program": "VASP 6.6.1, with our DFT code for the band gap and the permittivities, and pydefect 0.10.1 for the correction", "known_error": "This sort of defect wasn't checked systematically, but donors' levels deeper than 0.1 eV were 0.3 eV from measured ones on average, and anion vacancies' 0.5 eV; those tests had no larger supercell and no relaxation in the hybrid. This method failed a later check on impurities of many sorts, though it would have passed without the cases in Ge. It missed 11 of 52 measured levels, and we allowed at most a fifth. With each missed one put at a band edge, it was off by 17% of the gap on average, and a guess of mid-gap by 24%. That leaves out 54 more, which it hadn't settled or hadn't been run for. Of the 33 in hosts other than Ge it missed 2, and was off by 9%, against that guess's 24%."}, "notes": ["Charges from +4 to 0 were calculated, in a supercell of 80 atoms whose images lie 9.5 Å apart. There, at one mean-value k-point, away from Γ, VASP relaxed 43 defect structures with PBEsol, and then, with r²SCAN, the best at each charge that the defect held. A relaxation stops, often at its first step in the second functional, once it is predicted to gain under 4 meV more in the first or 8 meV in the second, and that gain is counted. One that runs out of steps may have up to 50 meV left. The size correction (after Kumagai and Oba) uses a static permittivity of 10.0 to 12.4 by axis.", "Only its likeliest places were calculated, so a lower one may have been missed. Only the nearest neighbours are listed, so longer bonds may be left out.", "The remaining notes are on the crystal's structure and ground state.", "The gap in r²SCAN is typically 20 to 30% too narrow, by our tests."], "caution": "Some of these results are doubtful; see the notes after them.", "structure": {"cell": {"a": 12.255, "b": 3.039, "c": 5.808, "beta": 103.81}, "sites": [["Ga", "4i", 0.0905, 0, 0.2948], ["Ga", "4i", 0.3413, 0, 0.1855], ["O", "4i", 0.1642, 0, 0.6092], ["O", "4i", 0.1733, 0, 0.0635], ["O", "4i", 0.4963, 0, 0.7562]], "relaxed_in": "r²SCAN", "starting_structure": "a measured one from the Crystallography Open Database"}, "values": {"host_band_gap_eV": 4.21, "stable_charges": [4, 2, 0], "further_charges_may_be_stable": true, "transition_levels": [{"charges": "+4/+2", "above_valence_band_eV": 2.2, "below_conduction_band_eV": 2.01}, {"charges": "+2/0", "above_valence_band_eV": 3.38, "below_conduction_band_eV": 0.83}]}, "ground_state": {"method": "r²SCAN", "program": "our DFT code", "energy_above_hull_meV_per_atom": 0, "magnetic_order": "none"}, "notes_on_the_results": {"notes": ["VASP then relaxed the perfect cell and five of the defect's structures in HSE06, on the same lattice. The perfect cell's atoms moved by up to 0.01 Å, which gained 0.03 eV, and the defect's structures were given the same moves beforehand. The valence-band top is the perfect cell's highest level, moved by r²SCAN's step from its k-point to the true top. The gap of 4.21 eV is HSE06's by our DFT code on r²SCAN's structure, plus the 0.03 eV by which relaxing widened it at the cell's k-point.", "With r²SCAN, VASP also relaxed the states that are stable or nearly so in a larger supercell, of 160 atoms whose images lie 12.2 Å apart, and corrected them likewise. That changed their energies by +0.29 eV at +4, +0.11 eV at +3, 0.00 eV at +2, +0.04 eV at +1 and −0.03 eV at 0. HSE06 wasn't run in that cell, and its energies at those charges are given the same changes. A still larger cell might move a level by up to as much again, either way.", "As the Fermi level rises through the gap, the defect's charge goes from +4 to +2, then 0. (+4/+2) lies 2.20 eV above the valence-band top and 2.01 eV below the conduction-band bottom. It takes more than one electron at once (negative U), and there the charge +3 lies 1.25 eV higher. (+2/0) lies 3.38 eV above the valence-band top and 0.83 eV below the conduction-band bottom. It takes more than one electron at once (negative U), and there the charge +1 lies 0.58 eV higher. No negative state was found to be stable in the gap.", "Counting from the valence-band top, the study from r²SCAN's energies, in HSE06's gap of 4.18 eV on r²SCAN's structure, has (+4/+2) at 2.10 eV; (+2/0) at 3.23 eV.", "At a charge of +2, it has 2 O at 1.26 to 1.30 Å. At a charge of 0, it has 1 O at 1.26 Å, and one O atom has moved 0.9 Å away from it. At a charge of +4, it has 3 O at 1.25 to 1.33 Å, and one Ga atom has moved 1.3 Å away from it.", "The defect's own relaxation in HSE06 gained 0.05 eV at +4, 0.09 eV at +3, 0.06 eV at +2, 0.02 eV at +1 and 0.02 eV at 0.", "No run was made at a negative charge, since the search stops where PBEsol shows no level of the defect's own for more electrons, so such a state isn't ruled out.", "HSE06 often makes so wide a gap too narrow, by a few tenths of an eV or, in the widest, by over 2 eV, so levels may lie further from one edge or both than is given, and one just inside the true gap may be missed.", "The functionals r²SCAN, HSE06 and DD-RSH-CAM agree that this defect can turn positive (a donor level), and that it is stable at a charge of +4, +2 and 0. A level counts here however deep it is, and needn't dope the crystal. Further charges may be stable in each. Of the levels that can be compared, (+4/+2) differs most: r²SCAN, HSE06 and DD-RSH-CAM put it 50%, 52% and 58% of the way up their gaps, and differ by 8% of the gap. These results aren't independent: each hybrid starts from r²SCAN's structures and spins and tries no other charge, and r²SCAN takes HSE06's band edges.", "Across a series of dopants between the atoms in this crystal, r²SCAN, HSE06 and DD-RSH-CAM mostly agree on the trend of the levels that all three give as values. Among 9 dopants, 30 pairs of those levels have the same charges and lie at least 5% of the gap apart in some functional, and all three put 28 of these pairs in the same order. That leaves out any level that one of them doesn't settle, on which they may agree less. On whether a dopant can turn positive, negative, both or neither anywhere in the gap, they agree for 9 of the 9 whose stable charges all three give."]}, "run_times": {"this_property": ["Our DFT code, r²SCAN single point (10 atoms, 96 k-points): 14 s on 4 vCPUs (Intel Xeon).", "Our DFT code, HSE06 single point with band energies (10 atoms, 72 k-points, bands at 5 k-points): 32 s on 16 vCPUs (Intel Xeon).", "Our DFT code, r²SCAN single point with band energies (10 atoms, 200 k-points, bands at 4 k-points): 5 s on 4 vCPUs (Intel Xeon).", "Our DFT code, r²SCAN DFPT Γ-point phonons, permittivity and Born charges with their ground state (10 atoms, 96 k-points, further k-points of its own for the field's response): 20 s on 16 vCPUs (Intel Xeon).", "pydefect, finite-size charge corrections, 41 runs: 1 to 3 s each on 4 vCPUs (AMD EPYC), summing to 83 s.", "Its runs, timed or not, include those on the perfect crystal, and the semilocal search for the defect's structures."]}}